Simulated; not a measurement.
{"formula": "AuCdSb", "space_group": "F-43m", "property": "relaxed structure and formation energy", "method": {"name": "r²SCAN", "program": "our DFT code", "known_error": "On compounds other than oxides and halides in our tests, it missed measured formation enthalpies by 0.06 eV per atom and volumes by 1.6% on average. Its competing phases and elements may have used one too. Put on one zero, their energies agreed within 0.13 meV per atom in nine of ten, but about one magnetic run in fifty ended in another state."}, "notes": ["A learned potential took the relaxation's first steps, and DFT finished it. No distortion of lower symmetry was looked for, except any that an order of spins or orbitals brings, so the crystal may be unstable against one.", "The values with spin–orbit coupling rest on a further run, with no atom moved. All the others leave it out. In our tests on six compounds, our DFT code and VASP differed by 0.01 eV per atom on average in the coupling's effect on the formation energy.", "The hull is built from a list of measured and predicted phases of these elements, in the same method. Most of those were relaxed by a learned potential and then loosely by DFT, which in a few left the potential's cell as it was.", "In our tests the cohesive energies of 22 transition metals missed by 0.4 eV per atom on average, and a compound carries its elements' errors in proportion.", "The states at the Fermi level are averaged over about 0.1 eV.", "The formation energy is relative to fcc Au, hcp Cd and rhombohedral Sb.", "Our list of phases has no other structure of this formula, so none was compared."], "values": {"formation_energy_eV_per_atom": -0.134, "energy_above_hull_meV_per_atom": 8, "cohesive_energy_eV_per_atom": 2.48, "band_gap_eV": 0.0, "states_at_fermi_level_per_eV_per_atom": 0.24, "unenhanced_sommerfeld_coefficient_mJ_per_K2_per_mol_of_atoms": 0.58, "density_g_per_cm3": 9.94, "volume_Å3_per_atom": 24.01, "magnetic_order": "none", "formation_energy_with_spin_orbit_eV_per_atom": -0.144, "band_gap_with_spin_orbit_eV": 0.0, "states_at_fermi_level_with_spin_orbit_per_eV_per_atom": 0.25, "dimensions_of_bonding": 3, "is_polar": false, "nearest_neighbours_Å": {"Au–Cd": 2.86, "Au–Sb": 2.86}, "neighbours": {"Au": "4 Cd at 2.86 Å and 4 Sb at 2.86 Å", "Cd": "4 Au at 2.86 Å and 6 Sb at 3.30 Å", "Sb": "4 Au at 2.86 Å and 6 Cd at 3.30 Å"}, "lowest_mixture_of_other_formulas": [{"formula": "AuCd", "space_group": "Pmma", "share_of_atoms": 0.667, "formation_energy_eV_per_atom": -0.213, "structure_is_from": "the Materials Project"}, {"formula": "Sb", "share_of_atoms": 0.333}], "energy_above_that_mixture_meV_per_atom": 8}, "structure": {"cell": {"a": 6.605}, "sites": [["Au", "4a", 0, 0, 0], ["Cd", "4c", 0.25, 0.25, 0.25], ["Sb", "4d", 0.75, 0.75, 0.75]], "relaxed_in": "r²SCAN", "before_relaxation": {"source": "a calculated one from the Materials Project", "space_group": "F-43m", "cell": {"a": 6.604}, "sites": [["Au", "4a", 0, 0, 0], ["Cd", "4c", 0.25, 0.25, 0.25], ["Sb", "4d", 0.75, 0.75, 0.75]]}}, "notes_on_the_results": {"notes": ["The relaxed crystal is itself among the listed phases, one from the Materials Project, and the Materials Project or the COD lists a sample in its space group.", "No lower state came from starting with parallel spins.", "Its electrons could fill whole bands, but these overlap the next by at least 1.55 eV."]}, "run_times": {"relaxation_and_ground_state": ["Our DFT code, r²SCAN single point, 4 runs (3 atoms): from 5 s (432 k-points, light settings) to 7 s (432 k-points, spin-polarised, light settings) on 4 vCPUs (AMD EPYC), summing to 24 s.", "Our DFT code, r²SCAN relaxation, 2 runs (3 atoms, 3 steps): 8 s (8×8×8 k-mesh) and 15 s (14×14×14 k-mesh) on 4 vCPUs (AMD EPYC).", "Our DFT code, r²SCAN single point with band energies (3 atoms, 9×9×9 k-mesh, bands at 108 k-points): 11 s on 4 vCPUs (AMD EPYC).", "Our DFT code, r²SCAN single point with density of states (3 atoms, 12×12×12 k-mesh): 11 s on 4 vCPUs (AMD EPYC).", "Our DFT code, r²SCAN+SOC single point with density of states (3 atoms, 12×12×12 k-mesh): 27 s on 4 vCPUs (AMD EPYC).", "Together these used 6.4 vCPU-minutes."]}}